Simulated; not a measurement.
{"formula": "CsCaInSe3", "space_group": "Cmcm", "property": "relaxed structure and formation energy", "method": {"name": "r²SCAN+rVV10", "program": "dft"}, "notes": ["A learned potential took the relaxation's first steps, and DFT finished it. No distortion of lower symmetry was looked for, except any that an order of spins or orbitals brings, so the crystal may be unstable against one.", "The hull is built from a list of measured and predicted phases of these elements, in the same method. Most of those were relaxed by a learned potential and then loosely by DFT, which in a few left the potential's cell as it was.", "A label such as Se1 counts that element's sites, in the structure's order.", "The formation energy is relative to bcc Cs, fcc Ca, fcc In and trigonal Se.", "Our list of phases has no other structure of this formula, so none was compared.", "The gap in r²SCAN+rVV10 is typically 20 to 30% too narrow, by our tests."], "values": {"formation_energy_eV_per_atom": -1.503, "energy_above_hull_meV_per_atom": 48, "cohesive_energy_eV_per_atom": 3.79, "band_gap_eV": 1.87, "gap_is_direct": true, "least_direct_gap_eV": 1.87, "density_g_per_cm3": 4.47, "volume_Å3_per_atom": 32.52, "magnetic_order": "none", "dimensions_of_bonding": 3, "is_polar": false, "nearest_neighbours_Å": {"In–Se": 2.53, "Ca–Se": 2.98, "Cs–Se": 3.63}, "neighbours": {"Cs": "8 Se (2 at 3.63, 4 at 3.76 and 2 at 3.98 Å)", "Ca": "6 Se (4 at 2.98 and 2 at 2.99 Å) [CaSe₆ octahedron]", "In": "4 Se (2 at 2.53 and 2 at 2.69 Å) [InSe₄ tetrahedron, angles 106 to 120°]", "Se1": "2 In at 2.69 Å (106° apart), 2 Ca at 2.99 Å and 2 Cs at 3.63 Å", "Se2": "1 In at 2.53 Å, 2 Ca at 2.98 Å and 3 Cs (2 at 3.76 and 1 at 3.98 Å)"}, "shortest_distances_of_other_pairs_Å": {"Ca–In": 3.63}, "lowest_mixture_of_other_formulas": [{"formula": "CsInSe2", "space_group": "C2/c", "share_of_atoms": 0.667, "formation_energy_eV_per_atom": -1.158, "structure_is_from": "the Materials Project"}, {"formula": "CaSe", "space_group": "Fm-3m", "share_of_atoms": 0.333, "formation_energy_eV_per_atom": -2.337, "structure_is_from": "the Materials Project"}], "energy_above_that_mixture_meV_per_atom": 48}, "structure": {"cell": {"a": 4.28, "b": 16.006, "c": 11.393}, "sites": [["Cs", "4c", 0, 0.2593, 0.25], ["Ca", "4a", 0, 0, 0], ["In", "4c", 0, 0.544, 0.25], ["Se", "4c", 0, 0.9425, 0.25], ["Se", "8f", 0, 0.3773, 0.5574]], "relaxed_in": "r²SCAN+rVV10", "before_relaxation": {"source": "a calculated one from the Open Quantum Materials Database", "space_group": "Cmcm", "cell": {"a": 4.325, "b": 16.362, "c": 11.585}, "sites": [["Cs", "4c", 0, 0.2571, 0.25], ["Ca", "4a", 0, 0, 0], ["In", "4c", 0, 0.542, 0.25], ["Se", "4c", 0, 0.9418, 0.25], ["Se", "8f", 0, 0.3796, 0.559]]}}, "notes_on_the_results": {"notes": ["Through its 6 Se, Ca shares edges with 2 Ca and 4 In, and corners with 2 Ca (Ca–Se–Ca 144°). Through its 4 Se, In shares edges with 4 Ca, and corners with 2 In (In–Se–In 106°). That count leaves out Cs.", "No moments survive from a start with parallel spins.", "The band gap is direct, at Γ."], "on_the_method": {"known_error": "On compounds with a large volume per atom in our tests, it missed measured formation enthalpies by 0.06 eV per atom and volumes by 1.7% on average. Its competing phases and elements may have used any of our builds. Put on one zero, their energies agreed within 0.13 meV per atom in nine of ten, but about one magnetic run in fifty ended in another state."}}, "run_times": {"relaxation_and_ground_state": ["The learned potential PET-MAD, first guess at the structure, which DFT may not use (12 atoms): 14 s on 4 vCPUs (AMD EPYC).", "r²SCAN+rVV10 single point, 2 runs (12 atoms): 27 s (24 k-points, spin-polarised) and 34 s (120 k-points) on 4 vCPUs (Intel Xeon).", "r²SCAN+rVV10 relaxation (12 atoms, 24 k-points, 6 steps): 40 s on 4 vCPUs (Intel Xeon).", "r²SCAN+rVV10 single point with band energies (12 atoms, 24 k-points, bands at 49 k-points): 9 s on 16 vCPUs (Intel Xeon).", "r²SCAN+rVV10 single point with band energies (12 atoms, 24 k-points, bands at 4 k-points): 21 s on 4 vCPUs (Intel Xeon).", "Together these used 11 vCPU-minutes."]}}